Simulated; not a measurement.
{"film": "amorphous In–Ga–Zn oxide (In:Ga:Zn = 2:1:2)", "defect": "one added H", "series": "Added H atoms in amorphous In–Ga–Zn oxide (In:Ga:Zn = 2:1:2), from site to site", "method": "Plane-wave PAW DFT in our DFT code, at the one k-point (¼, ¼, ¼) and at the film's own fixed lattice. r²SCAN found the structures, with the middle of a smooth cutoff at 330 eV in the searches and then at 540 eV. HSE06, DD-PBE0 and HISS are single points at those structures, at 510 eV. DD-PBE0 has 1/ε∞ = 0.265 of exact exchange, by the film's calculated ε∞, and HISS is a double range-separated hybrid. An even number of electrons was relaxed without spin, and then tested for a lower magnetic state in r²SCAN, but in the hybrids only at saddles with a narrow gap. \"HSE06, relaxed\" is no single point, but has each structure converged again in HSE06. At each charge DFT relaxed starting structures about the site, and for a full shell that stayed there a learned potential proposed more. The lowest form at the site was taken, which needn't be the lowest in the cell. Where hops were searched, it then settled, step by step, into any lower minimum that it reaches with its electrons kept, either over less than 0.2 eV or, if that minimum is no hop away, by a way no higher than its lowest hop. Values are for the settled form unless they say otherwise. H was searched throughout one sphere, of radius 3.5 Å about an O, so its forms lie at different places. At +1 it's a hydroxyl. At −1 it was searched as H⁻ on metal, and separately as a hydroxyl beside two electrons that metals trap within 4.2 Å of the H, and a level takes the lower of those in each method unless it says otherwise. That second search mostly began by drawing two metals together as the O between them made way. It had no learned potential, hops or settling, so how fast its form arises is unknown, and charge 0 wasn't started from it. A hop moves an O or H by over 1.5 Å to another site, or changes what an H is bonded to. It keeps any trapped electrons at every minimum and saddle on its way, and in r²SCAN has a barrier back of at least 0.15 eV. Its barrier is r²SCAN's highest saddle over the start, with no zero-point energy or correction for images. Where it has several, those within 0.1 eV of that one were tested too, and some lower ones, as where its prefactor is large. Its rate adds the waiting time over any of them that lengthens the wait by a quarter or more in some method. An untested one may still be the slowest. A rate is along that one way, and counts no time in any minimum but the start. A hop's end may fall further. A single hop may be undone, so these aren't the activation energies of diffusion. Climbing-image nudged elastic bands (NEBs) ran towards the likeliest neighbouring minima. A saddle was sought at each hump, and any that converged was relaxed down both sides, until saddles, or NEBs with no hump, joined the two ends, or a few rounds had run. The lowest hops found are given, with each sort of end in turn. Rates are from harmonic transition-state theory with quantum modes and no thermal expansion, times Skodje and Truhlar's tunnelling factor for a parabolic barrier. A prefactor is one saddle's rate divided by exp(−barrier/kT), so it includes the zero-point energy, which the barrier leaves out. Every method's rate has r²SCAN's prefactor, in which any other mode within 15 cm⁻¹ of zero counts as 15. The modes are the whole cell's, at the lower cutoff. Structures and charges are r²SCAN's. In, Ga and Zn count as bonded to O within 2.65, 2.35 and 2.5 Å, and to H within 2.45, 2.2 and 2.25. A bond to O is broken or made if it passes that by 0.15 Å on both sides. Coordinates are in Å from the O, the vacant site, the H or the middle of two H.", "film's_making": "The film is modelled by 7 cubic, periodic and stoichiometric cells of 161 atoms, with no surface and no hydrogen of their own. A learned potential cooled each from a melt, at 10 K/ps from 1,900 to 700 K, at no pressure. 1 more of this film's cells was dropped for beginning to crystallise. r²SCAN relaxed the cells to zero pressure, though a cube keeps a shear stress of about 1 GPa, and aged them: it put a vacancy (neutral, and +2) or a proton at each O, or a hydride beside each metal atom, relaxed, undid that and relaxed again, and kept any form that was over 0.04 eV lower with no O–O or metal–metal bond. A wider search can still find lower ones. A sputtered or ALD film isn't made so, and its structure may differ.", "known_errors": "At 34 sites r²SCAN's search was repeated with twice the effort and another seed. Of their 50 lowest barriers, 37 stayed within 0.05 eV. The rest moved by a median of 24%, and three several-fold, mostly as the defect began in another form. At the full cutoff and with opposite finite differences, 12 hops' r²SCAN prefactors moved by 0.08 of a decade (root mean square; 20%), but the harmonic approximation itself wasn't tested. Converged again in cells eight times as large, in r²SCAN at the lower cutoff, 61 barriers moved by 0.10 eV (root mean square; 12% of their mean), and most where the defect rearranges the film widely. Nine more had saddles whose filled level lay over r²SCAN's conduction edge or within 0.3 eV of it, and at least four of those ionised. Even with their electrons kept at the defect, the nine fell by 25% on average (17% in HSE06 at those structures), and two by over 75%. At the same structures, 31 r²SCAN barriers differed in VASP by 0.05 eV (root mean square; 6%). Against the RPA at the same structures, 36 barriers of defects with H were on average 12% lower in r²SCAN, and 7 to 8% in HSE06 and DD-PBE0, while HISS's scattered by 12%. For 24 of bare vacancies, the root mean square difference was 5% in HSE06 and DD-PBE0, 10% in r²SCAN and 14% in HISS. ", "lab_check": "We found no measurement of single hops in a film, or of H⁻'s, so only H⁺'s long-range diffusion was tested. For H⁺ in crystalline In₂O₃, HSE06's diffusivity at 450 °C was 6 times the measured one, within our bar of 30 times, but its activation energy was 44% (0.21 eV) too high, which misses our bar of 25%. In amorphous InGaZnO₄, HSE06's diffusivity (a geometric mean of eight cells) was off from four measured ones by a factor of 12 (from the logarithms' root mean square), within the bar of 30, being about 12 times too low at 100 °C and 19 times too high at 400. Its activation energy was 54% (0.44 eV) over the slope through those four, which misses the bar of 25%, and the other methods' were 46 to 68% over. The search was widened after the first comparison, in which HSE06 had a factor of 14 and 61%. The four are from one study, by way of a later paper's figure, of films rich in H whose ratio we took to be 1:1:1, and don't lie on one line: deuterium's slope up to 200 °C is 0.89 eV, and H's from 300 °C is 1.29. In crystalline ZnO, where we set no bar as measured slopes disagree, HSE06's diffusivity at 300 °C was about 85 times two measured ones, which traps may lower. Models of films' anneals and transistors' drift that were built on like calculations have missed their tests against measurements.", "cell": {"atoms": "In28 Ga14 Zn28 O91", "side_Å": 12.82, "film's_density_g/cm³": 6.03}, "site": "cell 6, site 87, an O that was chosen at random, apart from its cell's others", "charges": [{"charge": "+1", "start": {"hydrogen_is": "a hydroxyl", "hydrogen": [{"nearest_O_Å": 0.987, "next_O_Å": 1.78, "between_those_O_Å": 2.73, "nearest_O's_metals": "Zn at 1.94 Å (4 O), In at 2.06 Å (5 O)", "Bader_charge_e": 0.63}]}, "search": "16 relaxations at neighbouring places, 31 NEBs and 36 saddles", "hops": [{"hop": "the proton moves to another O", "saddles_on_the_way": 3, "at_the_highest": "H turns on its O", "H_moves_Å": [2.06], "film's_change": {"furthest_move": "In by 1.78 Å", "move_over_0.5_Å": "2 In and 4 O", "bonds_broken": "3 In–O and 1 Ga–O", "bonds_made": "3 In–O and 1 Ga–O"}, "saddle": {"its_unstable_mode_moves_most": "H", "hydrogen": [{"nearest_O_Å": 0.966, "next_O_Å": 2.2, "between_those_O_Å": 2.84, "nearest_O's_metals": "Zn at 1.96 Å (4 O), In at 2.09 Å (5 O)", "Bader_charge_e": 0.56}], "atoms_within_3.5_Å_of_the_moving_H_xyz": "H 0.00 0.00 0.00; O 0.37 0.22 0.87; O -1.95 0.77 -0.68; Zn 1.67 1.61 0.40; O 0.77 -0.56 -2.27; In 0.83 -1.56 1.87; In -0.57 1.15 -2.25; In -2.37 -1.24 0.46; O 1.27 2.10 -1.51; O 2.13 -2.29 0.33; O -0.90 -2.80 1.41; Zn -2.37 2.44 0.41; O -2.49 -0.60 2.37", "imaginary_wavenumber_cm⁻¹": 366}, "end": {"hydrogen_is": "a hydroxyl", "hydrogen": [{"nearest_O_Å": 1.013, "next_O_Å": 1.6, "between_those_O_Å": 2.6, "nearest_O's_metals": "In at 2.26 Å (6 O), In at 2.37 Å (5 O), In at 2.42 Å (6 O)", "Bader_charge_e": 0.61}]}, "end_over_the_start_eV": {"r²SCAN": 0.22, "HSE06": 0.28, "DD-PBE0": 0.29, "HISS": 0.39, "HSE06, relaxed": 0.31}, "barrier_eV": {"r²SCAN": 0.56, "HSE06": 0.58, "DD-PBE0": 0.58, "HISS": 0.61, "HSE06, relaxed": 0.59}, "barrier's_range_across_methods": {"eV": 0.05, "percent_of_their_mean": 8}, "zero-point_change_eV": -0.02, "rates": {"100 °C": {"prefactor_THz": 41.0, "log10_of_the_rate_per_second": {"r²SCAN": 6.1, "HSE06": 5.7, "DD-PBE0": 5.7, "HISS": 5.4, "HSE06, relaxed": 5.7}, "range_in_decades": 0.7, "H's_rate_over_D's": 1.2}, "250 °C": {"prefactor_THz": 42.0, "log10_of_the_rate_per_second": {"r²SCAN": 8.2, "HSE06": 8.0, "DD-PBE0": 8.0, "HISS": 7.8, "HSE06, relaxed": 8.0}, "range_in_decades": 0.5, "H's_rate_over_D's": 1.2}, "400 °C": {"prefactor_THz": 44.0, "log10_of_the_rate_per_second": {"r²SCAN": 9.5, "HSE06": 9.3, "DD-PBE0": 9.3, "HISS": 9.1, "HSE06, relaxed": 9.3}, "range_in_decades": 0.4, "H's_rate_over_D's": 1.2}}}, {"hop": "the proton moves to another O", "saddles_on_the_way": 3, "H_moves_Å": [2.06], "film's_change": {"furthest_move": "In by 1.72 Å", "move_over_0.5_Å": "1 In and 2 O", "bonds_broken": "2 In–O and 1 Ga–O", "bonds_made": "3 In–O"}, "saddle": {"its_unstable_mode_moves_most": "H", "hydrogen": [{"nearest_O_Å": 1.196, "next_O_Å": 1.26, "between_those_O_Å": 2.4, "nearest_O's_metals": "Zn at 2.00 Å (4 O), Ga at 2.16 Å (5 O), In at 2.18 Å (6 O)", "Bader_charge_e": 0.61}], "atoms_within_3.5_Å_of_the_moving_H_xyz": "H 0.00 0.00 0.00; O -1.06 -0.24 0.51; O 0.95 -0.14 -0.82; In -1.24 -1.24 -1.43; In 1.71 -1.84 0.06; Ga -1.30 1.62 1.59; Zn -0.89 -1.11 2.30; O 0.29 2.49 1.31; Zn 2.25 1.17 -1.39; O -1.18 0.67 -2.56; O 0.87 -2.08 1.92; O -0.13 -2.98 -0.38; O -0.44 0.61 2.99; Zn -1.67 2.33 -1.46; O -2.59 1.89 0.27", "imaginary_wavenumber_cm⁻¹": 918}, "end": {"hydrogen_is": "a hydroxyl", "hydrogen": [{"nearest_O_Å": 0.975, "next_O_Å": 2.11, "between_those_O_Å": 2.78, "nearest_O's_metals": "Zn at 2.02 Å (4 O), In at 2.17 Å (6 O), In at 2.30 Å (6 O)", "Bader_charge_e": 0.57}]}, "end_over_the_start_eV": {"r²SCAN": 0.52, "HSE06": 0.57, "DD-PBE0": 0.57, "HISS": 0.6, "HSE06, relaxed": 0.6}, "barrier_eV": {"r²SCAN": 0.68, "HSE06": 0.78, "DD-PBE0": 0.8, "HISS": 0.97, "HSE06, relaxed": 0.81}, "barrier's_range_across_methods": {"eV": 0.29, "percent_of_their_mean": 36}, "zero-point_change_eV": -0.15, "rates": {"100 °C": {"prefactor_THz": 300.0, "log10_of_the_rate_per_second": {"r²SCAN": 5.3, "HSE06": 3.9, "DD-PBE0": 3.6, "HISS": 1.3, "HSE06, relaxed": 3.6}, "range_in_decades": 3.9, "H's_rate_over_D's": 2.7}, "250 °C": {"prefactor_THz": 100.0, "log10_of_the_rate_per_second": {"r²SCAN": 7.4, "HSE06": 6.5, "DD-PBE0": 6.3, "HISS": 4.6, "HSE06, relaxed": 6.2}, "range_in_decades": 2.8, "H's_rate_over_D's": 2.2}, "400 °C": {"prefactor_THz": 57.0, "log10_of_the_rate_per_second": {"r²SCAN": 8.7, "HSE06": 7.9, "DD-PBE0": 7.8, "HISS": 6.5, "HSE06, relaxed": 7.7}, "range_in_decades": 2.2, "H's_rate_over_D's": 2.0}}}, {"hop": "the proton moves to another O", "saddles_on_the_way": 4, "H_moves_Å": [3.42], "film's_change": {"furthest_move": "In by 1.81 Å", "move_over_0.5_Å": "1 In and 2 O", "bonds_broken": "2 In–O", "bonds_made": "2 In–O and 1 Ga–O"}, "saddle": {"its_unstable_mode_moves_most": "H", "hydrogen": [{"nearest_O_Å": 1.22, "next_O_Å": 1.25, "between_those_O_Å": 2.33, "nearest_O's_metals": "Ga at 1.91 Å (5 O), Ga at 1.94 Å (4 O), Zn at 2.14 Å (5 O)", "Bader_charge_e": 0.6}], "atoms_within_3.5_Å_of_the_moving_H_xyz": "H 0.00 0.00 0.00; O -0.99 0.28 0.65; O 0.75 0.46 -0.89; Ga -0.65 1.70 -0.63; Zn -0.06 -0.27 2.50; Zn 0.87 -1.14 -2.10; Ga -2.67 -0.59 0.96; O -0.46 -2.48 -1.71; O 1.16 1.26 2.68; In 2.93 0.95 -0.99; O -0.36 3.21 0.33; O -1.86 1.86 -1.99; O 1.21 -1.77 2.63; O -1.84 -1.50 2.45; Zn 2.67 -1.82 1.31; O 3.37 0.03 0.93", "imaginary_wavenumber_cm⁻¹": 1170}, "end": {"hydrogen_is": "a hydroxyl", "hydrogen": [{"nearest_O_Å": 0.973, "next_O_Å": 2.15, "between_those_O_Å": 2.63, "nearest_O's_metals": "Ga at 1.93 Å (4 O), Zn at 2.13 Å (4 O), In at 2.26 Å (6 O)", "Bader_charge_e": 0.58}]}, "end_over_the_start_eV": {"r²SCAN": 0.73, "HSE06": 0.78, "DD-PBE0": 0.78, "HISS": 0.84, "HSE06, relaxed": 0.82}, "barrier_eV": {"r²SCAN": 1.21, "HSE06": 1.26, "DD-PBE0": 1.27, "HISS": 1.39, "HSE06, relaxed": 1.29}, "barrier's_range_across_methods": {"eV": 0.19, "percent_of_their_mean": 15}, "zero-point_change_eV": -0.12, "rates": {"100 °C": {"prefactor_THz": 88.0, "log10_of_the_rate_per_second": {"r²SCAN": -2.3, "HSE06": -3.0, "DD-PBE0": -3.2, "HISS": -4.9, "HSE06, relaxed": -3.5}, "range_in_decades": 2.5, "H's_rate_over_D's": 5.6}, "250 °C": {"prefactor_THz": 19.0, "log10_of_the_rate_per_second": {"r²SCAN": 1.7, "HSE06": 1.2, "DD-PBE0": 1.0, "HISS": -0.1, "HSE06, relaxed": 0.9}, "range_in_decades": 1.8, "H's_rate_over_D's": 3.1}, "400 °C": {"prefactor_THz": 9.8, "log10_of_the_rate_per_second": {"r²SCAN": 4.0, "HSE06": 3.6, "DD-PBE0": 3.5, "HISS": 2.6, "HSE06, relaxed": 3.3}, "range_in_decades": 1.4, "H's_rate_over_D's": 2.4}}}]}, {"charge": "−1", "start": {"hydrogen_is": "H on metal", "hydrogen": [{"nearest_O_Å": 2.809, "its_metals": "Zn at 1.63 Å (3 O), In at 1.89 Å (4 O)", "Bader_charge_e": -0.42}]}, "search": "43 relaxations at neighbouring places, 11 NEBs and 17 saddles", "ionising": "It can give electrons to the conduction band, as it becomes a hydroxyl. In r²SCAN the lowest such way found has its top 1.15 eV over the start. That is only an upper bound, and has no rate, since the band lies well over its true edge at this k-point.", "hops": "None with a converged saddle and its electrons trapped all the way was found within about 2.5 eV, which doesn't show that there is none."}], "note_on_the_runs": "A run of rough relaxations has up to four, with the time of all and the steps of the longest.", "run_times": ["rough r²SCAN relaxations of a search, in our DFT code, 16 runs (162 atoms): 122 to 588 s each on 8 vCPUs (AMD EPYC).", "rough r²SCAN bands, with their saddles and descents, in our DFT code, 42 runs (162 atoms): 129 to 2,530 s each on 8 vCPUs (AMD EPYC, Intel Xeon).", "r²SCAN saddle search and single point, in our DFT code, 4 runs (162 atoms): 291 to 341 s each on 8 vCPUs (AMD EPYC).", "single points in HSE06, DD-PBE0, HISS, with the search for lower states, in our DFT code, 6 runs (162 atoms): 36 to 79 s each on one H200.", "HSE06 saddle search and single point, in our DFT code, 3 runs (162 atoms): 28 to 36 s each on one H200.", "r²SCAN relaxation and single point, in our DFT code, 3 runs (162 atoms): 217 to 252 s each on 8 vCPUs (AMD EPYC).", "HSE06 relaxation and single point, in our DFT code, 3 runs (162 atoms): 23 to 28 s each on one H200.", "the whole cell's rough r²SCAN force constants, by finite differences, in our DFT code, 4 runs (162 atoms): 153 to 178 s each on one H200."]}